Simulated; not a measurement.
{"material": "P2₁ HfZrO₄(001) on Im-3m Mo(100)", "what": "A dielectric film's permittivity, and the inverse capacitance of its ideal interface, calculated in r²SCAN+rVV10", "check_against_measurements": "The interface capacitance from this method failed its check against measurements, so it is only an ideal, abrupt interface's and shouldn't be taken for a real device's. On six measured capacitors it did worse than guessing, being about 60 m²/F too low for two of amorphous Al₂O₃, for which sapphire stood in, and from 7 too low to 9 too high for the others. The permittivities were far better than guessing, but also missed the bars that were set beforehand: the static one through a few crystals with soft modes, and the electronic one narrowly.", "cell": {"method": "Both lattices are from r²SCAN+rVV10 in VASP, and the electrode is strained to fit the film. This is the pair's smallest fit, whose faces needn't be those that would grow. The learned potential PET-MAD, with D3's dispersion, relaxed 32 placings and chose the endings and how the two lie. r²SCAN+rVV10 in our DFT code then relaxed the stack to 0.01 eV/Å, within any symmetry that it nearly had, and with the electrode's last 3 Å held where that potential left it. The DFT runs have no spin. It wasn't searched for unstable modes, and nothing tests whether the two would react.", "film": {"bulk_lattice_lengths_A": [5.039, 5.06, 5.247], "atoms": 120, "thickness_between_outer_atoms_A": 25.9, "plane_at_the_interface_before_relaxing": "2 O"}, "electrode": {"bulk_lattice_lengths_A": [3.149, 3.149, 3.149], "atoms": 35, "thickness_between_outer_atoms_A": 9.2, "plane_at_the_interface_before_relaxing": "5 Mo", "strain_in_the_plane": "+1.6% and +1.2%"}, "shortest_distance_across": "2.01 Å, from the electrode's Mo to the film's O"}, "warnings": ["The film is one ordered cell that stands in for an alloy, and its face is named on that cell's axes."], "definitions": "The permittivity is along the film's normal. For a film of thickness t, 1/C per area is t/(ε ε₀) plus this one interface's inverse capacitance, and a capacitor's other interface adds its own. t counts from where the film would begin if all its atoms had the density of its middle, and each Å by which that plane is moved into the film adds 11.29/ε m²/F. A negative value only means that the film acts thinner than t. The added oxide thickness is the same quantity in Å of SiO₂. The electrode's imperfect screening is included. A small part of that, the Fermi level's rise within its bands, was worked out from its levels outside the program. Here t counts from 1.29 Å above the electrode's highest atom. Our DFT code's own output counts t from the input's dielectric_boundary, midway between the two sides, and lacks that small part, so it prints another value.", "with_relaxed_ions": {"method": "r²SCAN+rVV10, on 4×4 k-points with 0.15 eV of Gaussian smearing. A charged sheet over the film draws in 3×10¹² electrons per cm², and the values come from a straight line through the potential's change in the film. The ions relax in its field, at 0 K, with the film free along its normal and in shear but clamped in its plane. Constant forces cancel those that the first relaxation left.", "program": "Our DFT code (PAW, 500 eV)", "known_error": "The permittivity was a median of 4% from measurements at room temperature, on 39 crystals, but four of the five measured above 30 came out 18 to 110% too high. The inverse capacitance failed its check, and in trials on about 40 stacks a thicker film, a tighter relaxation or an electrode's finer k-mesh moved it by up to 0.8 m²/F, but for one that then fell into another structure.", "errors_from_the_lines_bend_and_any_leak_alone": {"permittivity": 0.2, "inverse_capacitance_m2_per_F": 0.07}, "static_permittivity": 19.8, "inverse_interface_capacitance_m2_per_F": 0.0, "added_oxide_thickness_A": 0.0}, "with_frozen_ions": {"method": "r²SCAN+rVV10, on 4×4 k-points with 0.15 eV of Gaussian smearing. A charged sheet over the film draws in 3×10¹² electrons per cm², and the values come from a straight line through the potential's change in the film. The ions are frozen.", "program": "Our DFT code (PAW, 500 eV)", "known_error": "The permittivity was 5% too high on average, against 36 measured crystals. This inverse capacitance wasn't compared with measurements. A k-mesh twice as fine moved it by up to 0.3 m²/F on ten electrodes. VASP repeated it within 0.5 on five of the six stacks that had a value in both codes.", "errors_from_the_lines_bend_and_any_leak_alone": {"permittivity": 0.02, "inverse_capacitance_m2_per_F": 0.2}, "electronic_permittivity": 4.78, "inverse_interface_capacitance_m2_per_F": -1.2, "added_oxide_thickness_A": -0.4}, "bulk_crystal": {"method": "The dielectric response of the film's bulk crystal in r²SCAN+rVV10, along the film's normal, at 0 K and in a fixed cell", "program": "our DFT code", "known_error": "Against measurements, the electronic value was 5% too high on average (41 crystals). The static one was a median of 5% off (43), but up to 60% too high where a mode is soft, and over three times too high in rutile.", "pressure_at_this_lattice_GPa": 0.3, "static_permittivity": 19.9, "electronic_permittivity": 4.82}, "structure": {"about": "As relaxed above. The first 120 atoms are the film's.", "cell_in_the_plane_A": [[5.039, 5.06], [-5.039, 5.06]], "symbols": "O O Hf Hf O O O O Zr Zr O O O O Hf Hf O O O O Zr Zr O O O O Hf Hf O O O O Zr Zr O O O O Hf Hf O O O O Zr Zr O O O O Hf Hf O O O O Zr Zr O O O O Hf Hf O O O O Zr Zr O O O O Hf Hf O O O O Zr Zr O O O O Hf Hf O O O O Zr Zr O O O O Hf Hf O O O O Zr Zr O O O O Hf Hf O O O O Zr Zr O O Mo Mo Mo Mo Mo Mo Mo Mo Mo Mo Mo Mo Mo Mo Mo Mo Mo Mo Mo Mo Mo Mo Mo Mo Mo Mo Mo Mo Mo Mo Mo Mo Mo Mo Mo", "positions_A": "-0.05 6.34 42.56; 2.43 3.96 42.37; 1.15 2.56 41.64; 3.75 5.16 41.46; -2.40 6.69 40.76; 0.05 3.84 40.54; 0.03 1.32 39.97; 2.73 4.27 39.65; -1.27 7.65 39.02; 1.14 5.14 38.75; -2.91 6.87 38.13; -0.21 8.92 37.74; -0.24 6.39 37.39; 2.16 4.35 36.97; 1.11 2.59 36.40; 3.80 5.13 36.08; -2.26 6.90 35.52; 0.12 3.86 35.06; 0.12 1.34 34.81; 2.81 4.41 34.31; -1.25 7.65 33.77; 1.12 5.12 33.45; -2.95 6.95 32.90; -0.25 8.93 32.39; -0.26 6.39 32.18; 2.12 4.40 31.67; 1.11 2.60 31.14; 3.81 5.13 30.81; -2.25 6.93 30.28; 0.13 3.86 29.77; 0.13 1.34 29.57; 2.82 4.43 29.05; -1.24 7.65 28.51; 1.12 5.12 28.18; -2.94 6.96 27.64; -0.25 8.93 27.14; -0.26 6.40 26.91; 2.12 4.39 26.42; 1.11 2.60 25.88; 3.80 5.12 25.55; -2.28 6.90 24.99; 0.13 3.86 24.51; 0.11 1.34 24.28; 2.79 4.39 23.83; -1.27 7.65 23.24; 1.11 5.10 22.92; -2.91 6.87 22.29; -0.21 8.94 21.97; -0.28 6.40 21.60; 2.23 4.21 21.24; 1.09 2.60 20.58; 3.78 5.14 20.34; -2.56 6.65 19.46; 0.30 4.03 19.28; -0.07 1.48 18.88; 2.90 4.28 18.56; -1.48 7.62 17.73; 1.55 5.64 17.96; -2.47 6.07 16.71; 0.15 8.63 17.01; -0.05 1.28 42.56; -2.61 3.96 42.37; 1.15 7.62 41.64; -1.29 5.16 41.46; 2.64 6.69 40.76; 0.05 8.90 40.54; 0.03 6.38 39.97; -2.31 4.27 39.65; -1.27 2.59 39.02; -3.90 5.14 38.75; 2.13 6.87 38.13; -0.21 3.86 37.74; -0.24 1.33 37.39; -2.88 4.35 36.97; 1.11 7.65 36.40; -1.24 5.13 36.08; 2.78 6.90 35.52; 0.12 8.92 35.07; 0.12 6.40 34.81; -2.23 4.41 34.31; -1.25 2.59 33.77; -3.92 5.12 33.45; 2.09 6.95 32.90; -0.25 3.87 32.39; -0.26 1.33 32.18; -2.92 4.40 31.67; 1.11 7.66 31.14; -1.23 5.13 30.81; 2.79 6.94 30.28; 0.13 8.92 29.78; 0.13 6.40 29.57; -2.22 4.43 29.05; -1.24 2.59 28.51; -3.92 5.12 28.18; 2.09 6.95 27.64; -0.25 3.86 27.12; -0.26 1.33 26.91; -2.91 4.40 26.43; 1.11 7.66 25.88; -1.23 5.12 25.56; 2.78 6.92 25.01; 0.12 8.92 24.55; 0.11 6.39 24.28; -2.23 4.38 23.83; -1.25 2.60 23.23; -3.89 5.12 22.94; 2.12 6.87 22.36; -0.22 3.86 21.86; -0.25 1.35 21.60; -2.79 4.29 21.23; 1.07 7.69 20.65; -1.24 5.12 20.21; 2.42 6.56 19.70; 0.23 9.13 19.50; -0.07 6.58 18.93; -2.15 4.19 18.56; -0.71 3.05 17.60; -3.90 5.11 17.92; 2.70 7.00 17.03; 0.10 4.83 16.70; -0.20 8.45 6.00; 0.80 6.42 7.32; -0.21 8.44 8.96; 0.80 6.41 10.49; -0.20 8.44 12.02; 0.80 6.45 13.62; -0.16 8.50 15.03; -2.22 2.37 6.00; 3.82 5.41 7.32; -2.23 2.37 8.96; 3.82 5.41 10.50; -2.24 2.37 12.01; 3.83 5.41 13.64; 2.81 7.33 15.03; -1.21 5.41 6.00; -0.21 3.38 7.32; -1.22 5.41 8.96; -0.21 3.38 10.48; -1.22 5.41 12.04; -0.28 3.34 13.57; -1.21 5.44 15.15; 1.81 4.40 6.00; -2.22 7.43 7.32; 1.81 4.40 8.96; -2.22 7.44 10.47; 1.81 4.41 12.08; -2.15 7.48 13.57; 1.41 4.20 15.16; 0.81 1.36 6.00; -3.23 4.39 7.32; 0.80 1.36 8.96; -3.23 4.40 10.49; 0.80 1.34 12.08; -3.22 4.37 13.64; 1.20 1.58 15.22"}, "run_times": ["structure search with the learned potential PET-MAD and D3 (155 atoms): 264 s on 16 vCPUs (AMD EPYC).", "r²SCAN+rVV10 relaxation of the stack in our DFT code (155 atoms): 705 s on 32 vCPUs (AMD EPYC).", "r²SCAN+rVV10 gating of the stack with frozen ions in our DFT code (155 atoms): 717 s on 32 vCPUs (AMD EPYC).", "r²SCAN+rVV10 gating of the stack with relaxed ions in our DFT code (155 atoms): 4,030 s on 60 vCPUs (Intel Xeon).", "r²SCAN+rVV10 dielectric response of the bulk crystal in our DFT code (12 atoms): 72 s on 16 vCPUs (AMD EPYC)."]}